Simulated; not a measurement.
{"series": "CHCNCH*, on the clean faces of conductors", "what_changes": "the face", "about": "These values are gathered from the members' own records, and the series may have further members that aren't given here. A pair of members is compared in the methods that have both. The methods disagree on it if two put it in opposite orders, each by more than any stated margin, and it's otherwise too close to tell if one is within that margin. Signs are counted likewise. A percentage is null where the mean size is within the margin. Agreement between methods doesn't show that they're right.", "quantities": [{"quantity": "the energy of 3 CH4(g) + NH3(g) → CHCNCH* + 6.5 H2(g), in eV", "methods_and_checks": ["Plane-wave PAW DFT. rev-vdW-DF2 made the structures and vibrations, from starts that learned potentials proposed, and r²SCAN+rVV10, optB88-vdW and RPBE are single points on those structures. optB88-vdW is close kin to rev-vdW-DF2, so their agreement shows little, and RPBE has no dispersion, so it binds large fragments too weakly. A star marks what is adsorbed. Each fragment is alone in its cell on a clean face, where a film that grows is crowded and rough. Energies are electronic, with no zero-point energy unless they say so. Against 9 binding energies of H, O and small molecules on Ru, Rh and Ir, derived from measurements, the mean absolute error was 0.33 eV (29% of the mean size) in rev-vdW-DF2, 0.49 (43%) in r²SCAN+rVV10, 0.33 (29%) in optB88-vdW and 0.29 (25%) in RPBE. In rev-vdW-DF2, all of them were too strong. RPBE's error is mostly that of NH₃ and two alkanes, which it binds too weakly or not at all. In rev-vdW-DF2, 7 differences between them of over 0.2 eV (0.61 on average) were 25% off, and 100% had the right sign. So rev-vdW-DF2 missed our pass mark (0.2 eV and 25%, with differences under 50% off and 85% right in sign). Trends between faces are barely tested. No measured case had a halogen, a precursor or a large ligand, or was on Mo or a compound."], "members": [{"member": "CoAl(110)", "rev-vdW-DF2": 4.05, "r²SCAN+rVV10": 4.37, "optB88-vdW": 4.11, "RPBE": 5.35}, {"member": "Ir(111)", "rev-vdW-DF2": 3.8, "r²SCAN+rVV10": 4.18, "optB88-vdW": 3.84, "RPBE": 5.13}, {"member": "IrAl(110)", "rev-vdW-DF2": 4.67, "r²SCAN+rVV10": 5.13, "optB88-vdW": 4.72, "RPBE": 5.91}, {"member": "Ru(10-11)", "rev-vdW-DF2": 3.42, "r²SCAN+rVV10": 3.8, "optB88-vdW": 3.54, "RPBE": 4.92}], "agreement": {"margin": 0.05, "all methods but RPBE": {"on_each_member's_sign": {"agree": 4, "disagree": 0}, "on_each_pair's_order": {"agree": 6, "disagree": 0}}, "all methods": {"on_each_member's_sign": {"agree": 4, "disagree": 0}, "on_each_pair's_order": {"agree": 6, "disagree": 0}}, "r²SCAN+rVV10 against rev-vdW-DF2": {"on_each_member's_sign": {"agree": 4, "disagree": 0}, "on_each_pair's_order": {"agree": 6, "disagree": 0}, "mean_difference": 0.385, "mean_absolute_difference_as_percent_of_the_mean_size": 9.7, "mean_absolute_difference_in_changes_between_members_as_percent_of_their_mean_size": 10.5}, "optB88-vdW against rev-vdW-DF2": {"on_each_member's_sign": {"agree": 4, "disagree": 0}, "on_each_pair's_order": {"agree": 6, "disagree": 0}, "mean_difference": 0.0675, "mean_absolute_difference_as_percent_of_the_mean_size": 1.7, "mean_absolute_difference_in_changes_between_members_as_percent_of_their_mean_size": 6.3}, "RPBE against rev-vdW-DF2": {"on_each_member's_sign": {"agree": 4, "disagree": 0}, "on_each_pair's_order": {"agree": 6, "disagree": 0}, "mean_difference": 1.34, "mean_absolute_difference_as_percent_of_the_mean_size": 33.7, "mean_absolute_difference_in_changes_between_members_as_percent_of_their_mean_size": 20.2}}}]}